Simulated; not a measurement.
{"material": "amorphous Sb₂₅Ge₁₃Se₃₇Te₂₅", "nominal_atomic_percent": {"Ge": 13.0, "Sb": 25.0, "Se": 37.0, "Te": 25.0}, "how_its_cells_were_made": "A learned potential (a NEP) cooled 6 melts of about 100 atoms (starting temperature 1200 K) at 0.7 K/ps, under 0.3 GPa, and another, PET-MAD, annealed them. VASP, in r²SCAN+rVV10 without spin, then relaxed each glass's atoms and volume at 0 K. The melts were cooled under a load, which was chosen to bring six trial glasses near their measured densities. So fast a quench leaves more disorder than a real glass has, and the composition may really crystallise or unmix.", "cells": 6, "density": {"method": "The volume that VASP's r²SCAN+rVV10 gave after the learned potential's quench.", "known_error": "It was about 4% under the measured density in 32 chalcogenide glasses and films.", "g_per_cm3": 5.16}, "thermal_conductivity": {"method": "Calculated by the harmonic theory of Allen and Feldman, in r²SCAN+rVV10 without spin, by our plane-wave PAW DFT code. That relaxed each cell's atoms again at its volume, to 0.003 eV/Å, and found its force constants by perturbation theory, at 300 eV and Γ. They were interpolated to 4×4×4 wavevectors, with the long-ranged forces of the Born charges. A mode's diffusivity sums its couplings to the others by the heat flux, and we gave that sum's delta function a Gaussian's standard deviation of 0.31 to 0.33 meV, which is four spacings of the lower half of the modes. The modes have Bose–Einstein statistics, and the structure is frozen at every temperature. Anharmonicity, the long free paths of sound waves, any electrons' heat and a film's interfaces are left out.", "known_error": "It usually reads low, and it failed its check on changes. For about 35 chalcogenide glasses and films at room temperature, it gave a median of about 0.75 of the measured value, and 0.6 to 1.15 for eight in ten. Most bulk selenides read about 0.7, as did Ge₂Sb₂Te₅, the best-measured film, while one laboratory's films and two Te-rich glasses mostly read high. It followed the changes among bulk Ge–Ga–Se glasses, but among like tellurides it did worse than assuming none. Other temperatures are unchecked, and many such glasses soften or crystallise below 600 K.", "numerical_tests": "In tests on about ten chalcogenide cells, another k-point moved the value at 300 K by up to 4%, and the recommended 500 eV by about 1% at most. Leaving out the Born charges' forces lowered it by 2 to 6%. VASP's force constants, with our own sum, gave 7% more in one cell. Twice the atoms moved GeSe₂'s by −1 ± 3%.", "cautions": ["Some of these results are doubtful; see the notes after them."], "at_300_k_w_per_m_k": 0.144, "its_standard_error_over_the_cells": 0.002, "by_cell_at_300_k_w_per_m_k": {"1": 0.148, "2": 0.143, "3": 0.14, "4": 0.142, "5": 0.142, "6": 0.151}, "thermal_diffusivity_at_300_k_mm2_per_s": 0.117, "by_temperature_w_per_m_k": {"100 K": 0.133, "150 K": 0.14, "200 K": 0.142, "250 K": 0.143, "300 K": 0.144, "400 K": 0.145, "500 K": 0.145, "600 K": 0.145}, "notes_on_the_results": {"cautions": ["In cells 1 and 3, some interpolated modes away from Γ are imaginary, and are left out."]}}, "minimum_thermal_conductivity": {"method": "Cahill and Pohl's formula, for comparison, with the speeds of sound from Voigt's averages of VASP's r²SCAN+rVV10 elastic constants. For those a learned potential proposed how the ions follow a strain.", "known_error": "It reads high. For about 35 chalcogenides, the value at 300 K was a median 1.3 times the measured one, and 1.1 to 2.1 for eight in ten. Such cells' Young's moduli average about 14% under the measured ones, so the speeds are probably a little low.", "longitudinal_and_transverse_speeds_km_per_s": [2.19, 1.16], "at_300_k_w_per_m_k": 0.24, "at_high_temperature_w_per_m_k": 0.25}, "thermodynamics": {"method": "Our harmonic sums over the same r²SCAN+rVV10 modes of our DFT code, at constant volume.", "known_error": "They weren't checked against measurements. They leave out anharmonicity, expansion, the glass transition and the configurational entropy.", "heat_capacity_j_per_g_k": {"100 K": 0.19, "150 K": 0.217, "200 K": 0.229, "250 K": 0.235, "300 K": 0.238, "400 K": 0.242, "500 K": 0.244, "600 K": 0.245}, "vibrational_entropy_at_300_k_j_per_k_and_mole_of_atoms": 45.6, "zero_point_energy_mev_per_atom": 21.8}, "vibrations": {"method": "Our sums over the same harmonic r²SCAN+rVV10 modes and Allen–Feldman diffusivities of our DFT code, with the cells pooled. A participation ratio is 1 where all atoms share a mode's energy equally.", "known_error": "They weren't checked against measurements. In four cells of various glasses, VASP's wavenumbers agreed within about 5 cm⁻¹ (root mean square). So small a cell describes the lowest band poorly, and overstates a localised mode's participation ratio.", "columns": ["per cent of the modes", "their mean diffusivity in mm²/s", "per cent of the conductivity at 300 K", "their mean participation ratio at Γ", "per cent of the infrared intensity at Γ, by the Born charges of every cell"], "by_wavenumber_per_cm": {"0 to 20": [3.4, 0.431, 12.8, 0.38, 0.5], "20 to 40": [10.3, 0.279, 25.4, 0.47, 2.5], "40 to 60": [13.1, 0.195, 22.4, 0.46, 4.7], "60 to 80": [13.5, 0.137, 16.2, 0.45, 7.0], "80 to 100": [10.8, 0.092, 8.6, 0.35, 8.5], "100 to 120": [7.0, 0.062, 3.8, 0.24, 9.5], "120 to 140": [5.1, 0.05, 2.2, 0.17, 9.2], "140 to 160": [7.5, 0.039, 2.4, 0.17, 11.0], "160 to 180": [7.9, 0.04, 2.7, 0.18, 12.7], "180 to 200": [5.8, 0.034, 1.6, 0.15, 9.6], "200 to 220": [5.6, 0.022, 1.0, 0.1, 6.5], "220 to 240": [2.8, 0.011, 0.2, 0.05, 4.6], "240 to 260": [2.3, 0.014, 0.2, 0.06, 4.2], "260 to 280": [2.8, 0.011, 0.2, 0.05, 5.1], "280 to 300": [1.9, 0.008, 0.1, 0.04, 3.5], "300 to 320": [0.3, 0.003, 0.0, 0.02, 0.9]}}, "dielectric_response": {"method": "Perturbation theory in r²SCAN+rVV10 by our DFT code, on one shifted k-point, with the ions' part from the harmonic modes at Γ. One soft mode can dominate that part in a cell, so these are medians over every cell.", "known_error": "These weren't checked against measurements, and defect levels in a quenched cell's gap can inflate them. In 99 chalcogenide cells the electronic constant was a median 6% above that of a method in VASP, and the static one 9%. In every cell, the program warned that the k-points may be too few for this response.", "electronic_dielectric_constant": 11.7, "static_dielectric_constant": 26.2, "mean_born_charges_e": {"Ge": 2.47, "Sb": 3.02, "Se": -2.01, "Te": -1.37}}, "run_times": ["r²SCAN+rVV10 relaxation, perturbation theory with a field and Allen–Feldman sums in our DFT code, 6 runs (97 to 103 atoms): 978 to 3,526 s each on 16 vCPUs (AMD EPYC)."]}